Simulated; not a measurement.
{"material": "Al0.83Sc0.17N with La on 4.17% of the cation sites, stress-free", "series": ["Wurtzites with 2 La on cation sites, in a cell of 48 formula units, stress-free: the host changes", "Al0.83Sc0.17N with 2 X on cation sites, in a cell of 48 formula units, stress-free: the element X changes", "Al0.83Sc0.17N with n La on cation sites, in a cell of 48 formula units, stress-free: the number n changes"], "method": "Plane-wave PAW DFT in our DFT code, with static nuclei, in a neutral periodic cell of 48 formula units, Al38Sc8La2N48. Structures were searched with the learned potential PET-MAD, which also proposed the steps, and relaxed on r²SCAN+rVV10's forces at the k-point (¼, ¼, ¼). Values in r²SCAN, PBEsol and LDA are each relaxed again in that functional, on its own lattice, and HSE06's are single points on the r²SCAN+rVV10 structures. Energies, gaps and charges are taken on four k-points that include Γ, after a search for lower electronic states, which also tries spin in the main method, and in the others if the gap is narrow. A gap is between the last filled and the first empty level there, a defect's included. The smooth cutoff is centred at 570 eV, or 510 eV in HSE06. The cell's size and c/a are free, and it keeps its hexagonal shape. The cations are in one fixed quasi-random arrangement. Coordinations are Hoppe's effective ones, with their weighted bond lengths. The dopants' and vacancies' sites aren't searched again in the reversed state, so it can differ in energy. Uniform reversal is a climbing elastic band on which the columns of atoms along c are held in step. The atoms are otherwise free. A barrier is its top over the starting state. That top wasn't tested for a second unstable direction, so a lower way may lie beside it. The polarisation is half the charge that a reversal moves along c, by Berry phases. Those phases, and the images' and the reversed state's energies, are at (¼, ¼, ¼). The steepest slope is the field along c at which the band's own path would run downhill throughout. Nothing is relaxed in a field, so it only estimates the intrinsic coercive field. Real films switch by nuclei and moving walls, at lower fields. The free path holds no atoms, and its barrier depends on the cell's size. It was searched with PET-MAD, on which its way between the saddles rests. The other methods have only the saddle that is highest in the main one.", "known_errors": ["The checks against measurements give mean differences, for r²SCAN+rVV10 unless another method is named. Our marks were set beforehand. A value's is in brackets, and changes between compositions or stresses have to be within 50% of their size, with 80% going the right way.", "The polarisation, against the remanent one of AlScN, AlBN, AlYN, AlGdN, GaScN and ZnMgO films: 7% off on 15 values (mark 10%); the changes are 37% off; 6 of 6 go the right way. This met our marks.", "The steepest slope of a uniform reversal's energy against its polarisation, in stress-free cells, against alloy films' coercive fields: 4.0 times as large on 9 values (mark 50%). This missed our marks. In clamped AlScN it's 6 times. Films switch by nuclei and moving walls.", "That slope's relative changes, against those of coercive fields: the changes are 39% off; 12 of 14 go the right way. This met our marks.", "Barriers have no measured values. Other dopants weren't checked, nor the effects of vacancies.", "VASP's r²SCAN+rVV10 differs by 1% on 6 barriers (of 228 meV per formula unit on average).", "In undoped crystals, on 24 barriers (of 409 meV per formula unit on average), the differences from the RPA are 3% for r²SCAN+rVV10, 4% for r²SCAN, 8% for PBEsol, 4% for LDA and 2% for HSE06.", "The free path is searched twice, the second time harder, and the lower sound one is kept. ", "Our DFT code warns that the Berry phases' mesh is coarse, but 2×2×4 k-points changed 7 polarisations by 0.2% at most.", "Another quasi-random arrangement of the dopants changed 12 uniform barriers by 4% on average, and 19 meV per formula unit at most."], "starting_state": {"r²SCAN+rVV10": {"a_A": 3.212, "c_A": 5.068, "c_over_a": 1.578, "mean_u": 0.3863, "least_and_most_buckling_of_a_column_A": [0.2, 0.68], "volume_per_cation_site_A3": 22.64, "by_element": {"Al": {"coordination": 4.0, "bond_A": 1.906, "bader_charge_e": 2.49}, "La": {"coordination": 4.0, "bond_A": 2.3, "bader_charge_e": 1.78}, "Sc": {"coordination": 4.0, "bond_A": 2.071, "bader_charge_e": 1.88}, "N": {"coordination": 3.7, "bond_A": 1.925, "bader_charge_e": -2.36}}}, "gap_eV": {"r²SCAN+rVV10": 3.54, "HSE06": 4.41}}, "uniform_reversal": {"by the layered hexagonal structure": {"motion": "Each buckled layer flattens, and buckles the other way.", "barrier_meV_per_formula_unit": {"r²SCAN+rVV10": 207.2, "r²SCAN": 216.5, "PBEsol": 160.6, "LDA": 158.5, "HSE06": 200.7}, "polarisation_uC_per_cm2": {"r²SCAN+rVV10": 121.2, "r²SCAN": 121.1, "PBEsol": 119.9, "LDA": 121.5}, "steepest_slope_as_a_field_there_and_back_MV_per_cm": {"r²SCAN+rVV10": [24.1, 24.4], "r²SCAN": [25.4, 25.7], "PBEsol": [19.7, 19.8], "LDA": [19.8, 19.9]}, "reversed_state's_energy_meV_per_formula_unit": {"r²SCAN+rVV10": 0.5, "r²SCAN": 0.5, "PBEsol": 0.6, "LDA": 0.7}, "r²SCAN+rVV10": {"anions'_mean_travel_against_the_cations_A": 1.154, "effective_charge_of_an_anion_over_that_travel_e": -2.97, "images": {"charge_switched_uC_per_cm2": [0.0, 7.2, 17.4, 31.9, 52.9, 82.5, 122.6, 161.4, 190.3, 211.0, 225.2, 235.2, 242.3], "energy_meV_per_formula_unit": [0.0, 11.7, 43.9, 92.6, 148.7, 193.0, 207.0, 192.9, 148.6, 92.5, 44.1, 12.1, 0.5], "largest_force_left_eV_per_A": 0.04}}, "top": {"r²SCAN+rVV10": {"a_A": 3.396, "c_A": 4.322, "c_over_a": 1.273, "mean_u": 0.5014, "least_and_most_buckling_of_a_column_A": [-0.01, 0.0], "volume_per_cation_site_A3": 21.59, "by_element": {"Al": {"coordination": 4.4, "bond_A": 1.965, "bader_charge_e": 2.51}, "La": {"coordination": 4.9, "bond_A": 2.291, "bader_charge_e": 1.76}, "Sc": {"coordination": 4.8, "bond_A": 2.096, "bader_charge_e": 1.88}, "N": {"coordination": 4.3, "bond_A": 1.987, "bader_charge_e": -2.37}}}, "gap_eV": {"r²SCAN+rVV10": 2.44, "HSE06": 3.33}}}}, "lowest_free_path_found": {"search": "PET-MAD relaxed 10 paths, towards 1 reversed state. The one that was kept, by its r²SCAN+rVV10 top, began as the route by the layered hexagonal structure, taken by single columns. It has 22 high summits in PET-MAD, of which r²SCAN+rVV10 refined 1.", "barrier_meV_per_formula_unit": {"r²SCAN+rVV10": 68.5, "r²SCAN": 65.2, "PBEsol": 66.6, "LDA": 69.3, "HSE06": 64.6}, "r²SCAN+rVV10": {"barrier_eV_per_cell": 3.29, "barrier_over_the_lowest_uniform_one": 0.33, "columns_at_the_top": {"under a fifth of the way": 5, "on their way": 1, "over four fifths of the way": 18}}, "top": {"r²SCAN+rVV10": {"a_A": 3.222, "c_A": 5.123, "c_over_a": 1.59, "mean_u": 0.5616, "least_and_most_buckling_of_a_column_A": [-0.7, 0.69], "volume_per_cation_site_A3": 23.02, "by_element": {"Al": {"coordination": 3.9, "bond_A": 1.899, "bader_charge_e": 2.49}, "La": {"coordination": 3.9, "bond_A": 2.312, "bader_charge_e": 1.82}, "Sc": {"coordination": 4.0, "bond_A": 2.08, "bader_charge_e": 1.89}, "N": {"coordination": 3.7, "bond_A": 1.92, "bader_charge_e": -2.36}}}, "gap_eV": {"r²SCAN+rVV10": 3.34, "HSE06": 4.21}}}, "changes": {"from": "AlN with Sc on 16.7% of the cation sites, stress-free", "the barrier to uniform reversal by the layered hexagonal structure, in meV per formula unit": {"r²SCAN+rVV10": 57.8, "r²SCAN": 57.8, "PBEsol": 44.6, "LDA": 46.8, "HSE06": 53.8, "methods_agree_on_the_sign": "yes"}, "the barrier on the lowest free path found, in meV per formula unit": {"r²SCAN+rVV10": -8.3, "r²SCAN": -8.8, "PBEsol": -7.2, "LDA": -7.1, "HSE06": -9.1, "methods_agree_on_the_sign": "yes"}, "the polarisation that reverses by the layered hexagonal structure, in μC/cm²": {"r²SCAN+rVV10": -2.2, "r²SCAN": -2.4, "PBEsol": -2.4, "LDA": -2.3, "methods_agree_on_the_sign": "yes"}}, "r²SCAN+rVV10_structure_at_the_top_by_the_layered_hexagonal_structure": {"cell_A": [[10.189, 0.0, 0.0], [0.0, 11.765, 0.0], [0.0, 0.0, 8.645]], "fractional_positions": {"Al": "0.0033 0.9994 0.9693; 0.1662 0.2440 0.9684; 0.0054 0.1604 0.2211; 0.1689 0.4000 0.2152; 0.9999 0.9984 0.4733; 0.1638 0.2454 0.4739; 0.0029 0.1574 0.7214; 0.1653 0.4078 0.7264; 0.0074 0.4945 0.9667; 0.1712 0.7593 0.9576; 0.1695 0.9284 0.2166; 0.0035 0.4953 0.4754; 0.1697 0.7587 0.4855; 0.0045 0.6694 0.7223; 0.1662 0.9233 0.7255; 0.3316 0.0039 0.9695; 0.5017 0.2473 0.9732; 0.3347 0.1698 0.2169; 0.4967 0.4085 0.2182; 0.5031 0.2471 0.4697; 0.3344 0.1672 0.7253; 0.3293 0.4923 0.9733; 0.4984 0.7568 0.9665; 0.4978 0.9250 0.2205; 0.5019 0.7577 0.4762; 0.4993 0.9226 0.7218; 0.8354 0.2388 0.9800; 0.6635 0.1632 0.2256; 0.6685 0.9982 0.4713; 0.8352 0.2318 0.4627; 0.6656 0.1560 0.7167; 0.6561 0.5069 0.9840; 0.8334 0.7562 0.9552; 0.8347 0.9284 0.2241; 0.6598 0.5065 0.4581; 0.8300 0.7577 0.4879; 0.6640 0.6795 0.7225; 0.8367 0.9221 0.7188", "La": "0.0021 0.6698 0.2217; 0.8223 0.4097 0.7206", "Sc": "0.3328 0.0046 0.4723; 0.4982 0.4117 0.7252; 0.3369 0.6697 0.2191; 0.3274 0.4914 0.4672; 0.3370 0.6654 0.7233; 0.6675 0.9992 0.9716; 0.8315 0.4058 0.2215; 0.6632 0.6789 0.2206", "N": "0.0023 0.0001 0.2210; 0.1684 0.2404 0.2183; 0.0042 0.1607 0.4691; 0.1530 0.4034 0.4750; 0.0033 0.9984 0.7228; 0.1637 0.2429 0.7253; 0.0013 0.1632 0.9745; 0.1671 0.4072 0.9685; 0.0142 0.4764 0.2179; 0.1853 0.7751 0.2183; 0.0025 0.6679 0.4972; 0.1574 0.9171 0.4745; 0.0208 0.5062 0.7263; 0.1638 0.7625 0.7263; 0.0006 0.6690 0.9481; 0.1683 0.9235 0.9685; 0.3341 0.0087 0.2159; 0.5006 0.2451 0.2207; 0.3337 0.1809 0.4746; 0.5109 0.4087 0.4646; 0.3327 0.0032 0.7274; 0.5048 0.2338 0.7231; 0.3347 0.1686 0.9690; 0.4973 0.4122 0.9795; 0.3288 0.4832 0.2157; 0.4973 0.7686 0.2206; 0.3347 0.6753 0.4742; 0.5088 0.9173 0.4721; 0.3218 0.4889 0.7266; 0.5072 0.7643 0.7236; 0.3349 0.6638 0.9698; 0.4876 0.9172 0.9716; 0.6658 0.0022 0.2274; 0.8351 0.2287 0.2275; 0.6646 0.1626 0.4678; 0.8299 0.4231 0.4579; 0.6660 0.9963 0.7166; 0.8343 0.2146 0.7167; 0.6672 0.1747 0.9755; 0.8326 0.4138 0.9848; 0.6500 0.5001 0.2163; 0.8209 0.7761 0.2255; 0.6651 0.6719 0.4781; 0.8351 0.9225 0.4784; 0.6428 0.5258 0.7273; 0.8320 0.7567 0.7187; 0.6666 0.6756 0.9661; 0.8461 0.9161 0.9666"}}, "run_times": ["one route's r²SCAN+rVV10 relaxations and elastic bands in our DFT code, with starts and steps from PET-MAD (96 atoms): 847 s on 8 vCPUs (AMD EPYC).", "a search for paths with PET-MAD, and its r²SCAN+rVV10 saddles in our DFT code, 2 runs (96 atoms): 3,064 to 4,329 s each on 16 vCPUs (AMD EPYC).", "r²SCAN+rVV10 single points in our DFT code, with a search for lower electronic states and Bader charges (96 atoms): 339 s on 16 vCPUs (AMD EPYC).", "the phases, bands and saddle relaxed again in r²SCAN, in our DFT code, with steps from PET-MAD (96 atoms): 477 s on 8 vCPUs (AMD EPYC).", "r²SCAN single points in our DFT code, with a search for lower electronic states (96 atoms): 116 s on 16 vCPUs (AMD EPYC).", "the phases, bands and saddle relaxed again in PBEsol, in our DFT code, with steps from PET-MAD (96 atoms): 331 s on 8 vCPUs (AMD EPYC).", "PBEsol single points in our DFT code, with a search for lower electronic states (96 atoms): 39 s on 16 vCPUs (AMD EPYC).", "the phases, bands and saddle relaxed again in LDA, in our DFT code, with steps from PET-MAD (96 atoms): 399 s on 8 vCPUs (AMD EPYC).", "LDA single points in our DFT code, with a search for lower electronic states (96 atoms): 44 s on 16 vCPUs (Intel Xeon).", "HSE06 single points in our DFT code, with a search for lower electronic states (96 atoms): 50 s on one H200.", "r²SCAN+rVV10 single points in our DFT code, with a search for lower electronic states and Berry phases (96 atoms): 250 s on 16 vCPUs (AMD EPYC).", "r²SCAN single points in our DFT code, with a search for lower electronic states and Berry phases (96 atoms): 248 s on 16 vCPUs (AMD EPYC).", "PBEsol single points in our DFT code, with a search for lower electronic states and Berry phases (96 atoms): 72 s on 16 vCPUs (Intel Xeon).", "LDA single points in our DFT code, with a search for lower electronic states and Berry phases (96 atoms): 81 s on 16 vCPUs (AMD EPYC)."]}